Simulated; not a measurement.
{"material": "Ti on GaN(0001)", "family": "contacts to nitride semiconductors", "design": {"semiconductor": "GaN", "face": "(0001)", "contact": "Ti"}, "name": "Ti on GaN(0001)", "semiconductor": "GaN", "semiconductor_face": "(0001)", "contact": "Ti", "contact_structure": "hcp", "contact_space_group": "P6_3/mmc", "spin": "none, so any magnetic order is left out", "terminating_element": null, "segregated_element": null, "method": "Periodic cells of alternating semiconductor and contact, each with two interfaces and its own orientation of the contact, which takes the strain. The learned potential PET-MAD chose each cell's endings and arrangement. Our DFT code then relaxed all but the semiconductor's middle in r²SCAN (PAW, 480 eV). A barrier joins r²SCAN's Fermi level to the bulk's HSE06 band edges through the electrostatic potential in that middle, with spin–orbit coupling in the valence edge. It is the named face's, and the interface energy is the mean of that face's and the opposite one's. The interface energy is against the bulk semiconductor and the strained contact, whose strain energy is the learned potential's, at the chemical potentials given, which are in the middle of any range that is left free, and against the pure element for any added atoms. That with no reservoir has each cell at the potentials that favour it least, of those that the two crystals allow. A relaxation has settled once its forces are under 0.12 eV/Å and the next step promises under 0.03 eV, or once they are under 0.35 eV/Å and two steps have gained under 0.03 eV.", "check_against_measurements": {"summary": "This method failed its comparison with measurements on such contacts. Against published electron barriers of 13 contacts on GaN and AlN, it was 1.16 eV off (root mean square), though studies of n-type and p-type layers differ by more than that among themselves. Within one study, the difference between two contacts was 1.00 eV off, which is worse than the 0.42 eV of predicting none. AlGaN₂, BN, most compounds and interface energies are unchecked. That comparison came before the search was made to favour stoichiometric faces, and a rerun of most of its cases was still worse than predicting none. The calculated gaps of GaN and AlN are 3.15 and 5.61 eV, against a measured 3.43 (Liu et al., MRS Proceedings) and 6.02 (Physical Review B 82, 075208, 2010). So these values are this method's, and aren't known to be a real contact's.", "properties": {}}, "notes": ["on this polar face the barrier is rough, as the potential's slope in the semiconductor's middle is followed in a straight line to the face", "every interface is clean and at 0 K; the search lets the outer 3 to 4 Å of each crystal mix, which for a reactive metal can take up most or all of the contact, as that may be only 11 Å thick", "the search is short and can miss the lowest arrangement, and the barriers have no image lowering or band bending", "the k-mesh is shifted to leave out the zone's centre, so states at a band's very edge aren't sampled; a negative barrier means that the Fermi level lies in the band, and its size is rough", "VASP supplied the band edges' small steps from the k-mesh to the true extrema, and the spin–orbit shift", "in choosing the cells, any more or less N than a stoichiometric face has was priced at whichever end of the semiconductor's range of chemical potentials favours it least", "the search could add or remove outer atoms, so the element that meets the contact needn't be the one that usually ends this face"], "caution": "Some of these results are doubtful; see the notes after them.", "electron_barrier_eV": 0.59, "hole_barrier_eV": 2.57, "hse06_band_gap_eV": 3.15, "interface_energy_J_per_m2": -5.37, "interface_energy_with_no_reservoir_J_per_m2": -4.38, "values_are": "means over the cells", "cells_without_a_result": 0, "barrier_standard_error_eV": 0.27, "barrier_standard_error_is": "from the 0.27 eV by which such a contact's cells usually scatter", "chemical_potentials_against_the_elements_eV": {"Ga": -0.65, "N": -0.65, "Ti": 0.0}, "cells": [{"contact_face": "(0001)", "contact_strains_percent": [-5.9, -5.9], "area_angstrom2": 26.4, "formula": "Ga24N29Ti26", "electron_barrier_eV": 0.59, "hole_barrier_eV": 2.57, "interface_energy_J_per_m2": -5.37, "rough_electron_barrier_at_the_opposite_face_eV": 1.01, "k_mesh": [6, 6, 1], "largest_force_eV_per_angstrom": 0.092, "relaxation_settled": true, "thickest_mixed_layer_angstrom": 3.1, "contact_atoms": 26, "contact_atoms_over_3.6_angstrom_from_the_semiconductors": 11, "structure_from_the_learned_potential": {"lattice_angstrom": [[0.0, 5.523, 0.0], [-4.783, -2.761, 0.0], [-0.444, 0.51, 38.638]], "species": ["Ti", "Ti", "Ti", "N", "N", "N", "Ti", "Ti", "Ti", "N", "Ga", "Ga", "Ga", "N", "N", "N", "Ga", "Ga", "Ga", "N", "N", "N", "Ga", "Ga", "Ga", "N", "N", "N", "Ga", "Ga", "Ga", "N", "N", "N", "Ga", "Ga", "Ga", "N", "N", "N", "Ga", "Ga", "Ga", "N", "N", "N", "Ga", "Ga", "Ga", "Ga", "N", "N", "Ga", "N", "Ga", "Ti", "N", "Ti", "N", "Ti", "N", "Ti", "Ti", "N", "Ti", "Ti", "Ti", "Ti", "Ti", "Ti", "Ti", "Ti", "Ti", "Ti", "Ti", "Ti", "Ti", "Ti", "Ti"], "cartesian_positions_angstrom": [[-1.588, -0.939, -14.412], [-3.167, 1.844, -14.426], [-4.816, -0.903, -14.253], [-4.773, 0.928, -13.25], [-3.185, 3.679, -13.233], [-1.597, 0.909, -13.246], [-3.159, 0.008, -12.208], [-4.771, 2.732, -12.208], [-1.618, 2.773, -12.163], [-1.58, 2.756, -10.28], [-1.597, -0.799, -10.037], [-3.296, 1.788, -10.037], [-4.666, -0.986, -10.032], [-3.224, 1.82, -8.091], [-1.592, -0.877, -8.091], [-4.742, -0.942, -8.085], [-1.592, 2.762, -7.537], [-3.185, 0.002, -7.42], [-4.781, -2.761, -7.419], [-3.187, 0.001, -5.491], [0.001, -0.0, -5.491], [-1.593, 2.761, -5.554], [-0.008, 1.848, -4.867], [-1.593, -0.932, -4.866], [-3.176, 1.848, -4.866], [0.0, 1.841, -2.917], [-1.594, -0.92, -2.917], [-3.188, 1.841, -2.917], [-3.188, 0.0, -2.277], [0.0, 0.0, -2.277], [-1.594, 2.761, -2.277], [-3.188, 0.0, -0.32], [0.0, 0.0, -0.32], [-1.594, 2.761, -0.32], [0.0, 1.841, 0.32], [-1.594, -0.92, 0.32], [-3.188, 1.841, 0.32], [0.0, 1.841, 2.277], [-1.594, -0.92, 2.277], [-3.188, 1.841, 2.277], [-3.188, 0.0, 2.917], [0.0, 0.0, 2.917], [-1.594, 2.761, 2.917], [-3.19, -0.014, 4.879], [-0.013, 0.003, 4.889], [-1.584, 2.774, 4.878], [-0.003, 1.846, 5.517], [-1.605, -0.916, 5.536], [-3.181, 1.836, 5.443], [-4.693, 2.719, 8.069], [-0.02, 1.833, 7.502], [-1.62, 4.582, 7.544], [-1.632, 2.718, 8.102], [-3.157, 1.825, 7.365], [-3.263, 0.041, 8.224], [-1.406, 4.909, 10.069], [-2.109, 3.014, 10.118], [-3.49, 1.581, 10.515], [-4.654, 3.083, 11.182], [-0.962, 2.059, 11.494], [-2.267, 0.36, 11.693], [-3.083, -1.522, 11.905], [-0.635, 4.959, 12.907], [-1.746, 3.044, 13.118], [-2.848, 1.163, 13.409], [-5.128, -0.416, 14.384], [-2.796, 3.777, 14.694], [-4.151, 1.685, 15.947], [-1.689, 3.085, 17.04], [-4.055, -1.047, 17.109], [-1.664, 0.38, 15.978], [-2.869, 1.026, 18.707], [-5.256, -0.384, 19.617], [-2.868, 3.782, 19.617], [-5.266, 2.381, 18.694], [-4.121, 1.651, 21.384], [-1.784, 3.15, 22.072], [-3.961, -1.114, 22.076], [-1.654, 0.404, 21.416]]}, "structure_relaxed_in_r2scan": {"lattice_angstrom": [[0.0, 5.523, 0.0], [-4.783, -2.761, 0.0], [-0.457, 0.528, 38.511]], "species": ["Ti", "Ti", "Ti", "N", "N", "N", "Ti", "Ti", "Ti", "N", "Ga", "Ga", "Ga", "N", "N", "N", "Ga", "Ga", "Ga", "N", "N", "N", "Ga", "Ga", "Ga", "N", "N", "N", "Ga", "Ga", "Ga", "N", "N", "N", "Ga", "Ga", "Ga", "N", "N", "N", "Ga", "Ga", "Ga", "N", "N", "N", "Ga", "Ga", "Ga", "Ga", "N", "N", "Ga", "N", "Ga", "Ti", "N", "Ti", "N", "Ti", "N", "Ti", "Ti", "N", "Ti", "Ti", "Ti", "Ti", "Ti", "Ti", "Ti", "Ti", "Ti", "Ti", "Ti", "Ti", "Ti", "Ti", "Ti"], "cartesian_positions_angstrom": [[-1.594, -0.944, -14.395], [-3.168, 1.848, -14.4], [-4.824, -0.897, -14.22], [-4.769, 0.946, -13.224], [-3.193, 3.683, -13.196], [-1.61, 0.894, -13.224], [-3.168, 0.015, -12.179], [-4.785, 2.735, -12.18], [-1.62, 2.774, -12.107], [-1.588, 2.758, -10.257], [-1.596, -0.784, -10.044], [-3.307, 1.775, -10.045], [-4.661, -0.989, -10.039], [-3.226, 1.82, -8.091], [-1.595, -0.876, -8.09], [-4.746, -0.941, -8.084], [-1.595, 2.762, -7.553], [-3.188, 0.001, -7.424], [-4.783, -2.761, -7.424], [-3.188, 0.001, -5.486], [-0.0, -0.0, -5.486], [-1.595, 2.762, -5.553], [-0.011, 1.847, -4.872], [-1.594, -0.932, -4.872], [-3.178, 1.847, -4.872], [0.0, 1.841, -2.917], [-1.594, -0.92, -2.917], [-3.188, 1.841, -2.917], [-3.188, 0.0, -2.277], [0.0, 0.0, -2.277], [-1.594, 2.761, -2.277], [-3.188, 0.0, -0.32], [0.0, 0.0, -0.32], [-1.594, 2.761, -0.32], [0.0, 1.841, 0.32], [-1.594, -0.92, 0.32], [-3.188, 1.841, 0.32], [0.0, 1.841, 2.277], [-1.594, -0.92, 2.277], [-3.188, 1.841, 2.277], [-3.188, 0.0, 2.917], [0.0, 0.0, 2.917], [-1.594, 2.761, 2.917], [-3.186, -0.019, 4.873], [-0.01, 0.001, 4.884], [-1.573, 2.776, 4.875], [0.005, 1.84, 5.534], [-1.6, -0.915, 5.551], [-3.172, 1.834, 5.445], [-4.657, 2.701, 8.069], [0.002, 1.817, 7.517], [-1.605, 4.595, 7.56], [-1.61, 2.718, 8.114], [-3.127, 1.82, 7.351], [-3.255, 0.056, 8.242], [-1.402, 4.894, 10.057], [-2.108, 2.99, 10.108], [-3.513, 1.572, 10.559], [-4.695, 3.167, 11.096], [-0.959, 2.094, 11.492], [-2.279, 0.341, 11.67], [-3.095, -1.569, 11.906], [-0.625, 4.969, 12.869], [-1.737, 3.06, 13.119], [-2.874, 1.18, 13.355], [-5.174, -0.403, 14.411], [-2.841, 3.772, 14.667], [-4.165, 1.671, 16.0], [-1.702, 3.086, 17.03], [-4.07, -1.044, 17.073], [-1.692, 0.374, 16.019], [-2.885, 1.033, 18.673], [-5.267, -0.364, 19.561], [-2.881, 3.788, 19.565], [-5.287, 2.394, 18.662], [-4.132, 1.655, 21.306], [-1.778, 3.135, 21.981], [-4.012, -1.093, 21.975], [-1.667, 0.396, 21.314]]}}], "notes_on_the_results": {"notes": ["in cell 1 one or more of the contact's atoms have at least four N neighbours, as in their nitride, which the mixed layer's thickness can miss; the barrier is that of this reacted interface", "in cell 1 the two interfaces together hold much more N than the semiconductor's formula gives, as the search could add and remove atoms; a real contact with less N to draw on could have another barrier", "in its cell the two crystals have mixed, so the interface isn't abrupt: the barrier there is that of the mixed layer found, and not of the contact's own crystal and face, and the interface energy includes the heat of that reaction, as far as this thin cell and short search let it go", "the search could add or remove atoms at the chemical potentials given, as if from a reservoir, and the interface energy includes what that gained; had the two crystals been their only source, with pure elements left over, the same cells would give −4.38 J/m², or less if those elements reacted in turn", "in cell 1 the thin contact has sheared, changed its structure or lost its order, as most atoms in its middle have left its crystal's sites, and the interface energy includes what that gained"]}, "run_times": ["structure search with the learned potential PET-MAD, 5 runs (75 to 183 atoms): 344 to 902 s each on 16 vCPUs (AMD EPYC, Intel Xeon).", "r²SCAN relaxation in our DFT code (79 atoms): 118 s on 16 vCPUs (AMD EPYC).", "r²SCAN single point in our DFT code (79 atoms): 332 s on 16 vCPUs (AMD EPYC)."]}